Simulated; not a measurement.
{"formula": "Rb5Au2OCl", "space_group": "Immm", "property": "effective masses", "method": {"name": "r²SCAN+rVV10 without spin–orbit coupling or phonons, as the bare bands' conductivity masses, averaged over each edge's carriers at 300 K", "program": "The DFT code and BoltzTraP2 26.3.1"}, "notes": ["A carrier's mass is the harmonic mean over directions.", "The distance to the next band is the least at one k-point, among the states within 0.1 eV of the edge.", "Spin–orbit coupling on its heavy atoms can change the masses markedly.", "Values are capped at 50 mₑ. A heavier mass is only rough, and the interpolation's noise can make it far too light.", "Coordinates of k are in the reciprocal axes of the conventional cell."], "caution": "Some of these results are doubtful; see the notes after them.", "values": {"electron_mass_mₑ": 0.84, "electron_masses_by_direction_mₑ": {"along a": 0.63, "along b": 0.77, "along c": 1.5}, "electron_density_of_states_mass_mₑ": 1.8, "effective_density_of_conduction_states_at_300_K_per_cm3": 6.3e+19, "conduction_bottom_at": "zone-boundary point k = (0.5, 0.5, 0)", "distance_to_the_next_conduction_band_eV": 0.03, "hole_mass_mₑ": 1.3, "hole_masses_by_direction_mₑ": {"along a": 0.44, "along b": "over 50", "along c": "over 50"}, "hole_density_of_states_mass_mₑ": 6.9, "effective_density_of_valence_states_at_300_K_per_cm3": 4.5e+20, "valence_top_at": "zone-boundary point k = (0, 0.5, 0.5)", "distance_to_the_next_valence_band_eV": 0.59}, "structure": {"cell": {"a": 5.257, "b": 7.44, "c": 16.371}, "sites": [["Rb", "2a", 0, 0, 0], ["Rb", "8l", 0, 0.2482, 0.3827], ["Au", "4i", 0, 0, 0.2064], ["O", "2b", 0, 0.5, 0.5], ["Cl", "2d", 0.5, 0, 0.5]], "relaxed_in": "r²SCAN+rVV10", "starting_structure": "a calculated one from the Alexandria database"}, "ground_state": {"method": "r²SCAN+rVV10", "program": "dft", "energy_above_hull_meV_per_atom": 84, "magnetic_order": "none"}, "notes_on_the_results": {"notes": ["Holes, whose edge lies at the zone-boundary point k = (0, 0.5, 0.5): 0.44 mₑ along a, 1200 along b and 1300 along c, with a harmonic mean of 1.32. Their density-of-states mass, with all bands and valleys, is 6.90 mₑ. At the edge's own wavevector, the next band lies 0.68 eV lower. Among the states within 0.1 eV of the edge, that vertical distance falls to about 0.59 eV.", "HSE06 puts the conduction bottom near k = (0, 0.24, 1), so the electrons' masses may differ from these.", "HSE06 puts the valence top near k = (0, 0.24, 1), so the holes' masses may differ from these.", "The gap of these bands, 1.00 eV, is well under HSE06's with spin–orbit coupling, 1.83, so their edges may be other states than the real ones, or have other shapes.", "The remaining notes are on the crystal's structure and ground state.", "In our tests on compounds of Rh, Ir, Pd, Pt or Au with oxygen or a halogen, so narrow a gap in r²SCAN+rVV10 was typically 45 to 65% narrower than HSE06's, which may itself be too wide."], "on_the_method": {"known_error": "These bands' gap is far from HSE06's, which our tests don't cover, and a light band's mass can then be off by a factor of two or more."}}, "run_times": {"this_property": ["r²SCAN+rVV10 single point with band energies, 3 runs (9 atoms, 36 k-points): from 7 s (bands at 1 k-point) to 14 s (bands at 40 k-points) on 4 vCPUs (Intel Xeon), summing to 32 s.", "r²SCAN+rVV10 single point with band energies, 4 runs (9 atoms, 36 k-points): from 12 s (bands at 235 k-points) to 24 s (bands at 320 k-points) on 16 vCPUs (Intel Xeon), summing to 73 s.", "BoltzTraP2, band interpolation and Boltzmann transport (9 atoms, 3 bands, 507 irreducible k-points): 18 s on 4 vCPUs (AMD EPYC).", "Together these used 23 vCPU-minutes."]}}